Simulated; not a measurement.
{"defect": "Hf in place of Si", "place": "2.5 Å into the amorphous SiO₂ from interface 2, the C face, (000-1), of 4H-SiC under SiO₂", "stack": "SiO₂ on the polar faces of 4H-SiC", "series": ["an impurity on one Si site of amorphous SiO₂ (at atom Si206) in a stack of SiO₂ on the polar faces of 4H-SiC, by its element"], "model": "The clean cell has 282 atoms and is 11.1 × 11.1 Å in the plane. It repeats 15 Å of 4H-SiC and 11 Å of amorphous SiO₂, with no vacuum. In the plane the 4H-SiC has r²SCAN's lattice constant (a = 3.078 Å). The film is one small, fully bonded network of about 2.2 g/cm³, which stands in for the glass. Interface 1 has 11 Si–O bonds to the film, with one C adatom on three Si. Interface 2 has eight C–Si and three C–O bonds to the film. The cell is one of 48 networks that were annealed by switching bonds under a model of springs, with eight H atoms on chosen sorts of site. The learned potential PET-MAD relaxed the lowest, and r²SCAN chose among eight for a low energy, a clean gap, a small field in the channel and a usual density. The cell was aged until 47 anneals and pushes with PET-MAD proposed nothing that r²SCAN put 0.01 eV lower. r²SCAN then relaxed its atoms and its period. A real interface has many local structures, and this is only one.", "method": "Plane-wave PAW DFT in our DFT code, with waves that fade out about a cutoff of 510 eV and end at 561, the one k-point (¼, ¼, ¼) and 0.01 eV of Gaussian smearing. The meta-GGA r²SCAN and the screened hybrid HSE06 each relaxed all the atoms, at a fixed lattice. The learned potential PET-MAD, which knows no charge, relaxed 48 starts near this site and proposed 11 forms. Rough neutral single points, and then the relaxed states' orbitals, suggested which charges could be stable with the Fermi level between about -1.6 and 4.7 eV on HSE06's scale below. No charge past ±4 was tried, nor past ±2 in a cell that differs from the clean one only by an O atom or an added H. r²SCAN relaxed the likeliest forms, and some that were built by rule, with the charge +2, +1, 0, −1, −2, −3 or −4. In each charge that it held, it also relaxed any new form among the lowest two that another learned potential found from those forms and 32 or more distortions. That search had two rounds, whose starts and forms are counted together, repeats included. The second had more and other distortions, and handed up to twice as many forms to r²SCAN. HSE06 relaxed the lowest of them and further starts, with the charge +2, +1, 0, −1 or −2. Each charge's lowest state was then solved again, in every functional, with a free spin and a search for lower electronic states. A charge counts only if it stays at the defect. Its periodic images are removed by this study's own solution of Komsa and Pasquarello's model, with a Gaussian charge and a fitted dipole between layers of calculated permittivity, lined up at the far atoms. As a check, HSE06 relaxed each state again in a cell of twice the area, without that search. A layer's band edges are calculated apart, in the same functional on a k-mesh, and lined up by the potential at its inner atoms. They are the bulk material's, and lack a thin layer's confinement, though a monolayer's are those of the lone sheet. A crystal's have r²SCAN's shift from spin–orbit coupling, which nothing else has, and a glass's lie in the tails of its bands. No energy has vibrations or temperature.", "known_errors": "Against 10 measured levels of dangling bonds at Si and SiC under SiO₂, HSE06 was 0.58 eV off on average (28% of the gap). That failed our check, as it did no better between like cases than predicting no change. On Si its +1/0 levels were on average 0.31 eV too low (28%), and its 0/−1 levels 0.13 eV too high (12%). On SiC those of a C adatom over a second-layer C, which may not be the measured centre, were 2.01 eV too high (62%). On the hollow site, which was tried afterwards, its +1/0 level was 0.43 eV too low (13%), and its 0/−1 level 0.92 eV too high (28%). Against 46 measured levels of main-group defects in bulk crystals, placed in the middle of such stacks' channels, HSE06 gave a value for 43, and was 0.13 eV off on average (7% of the gap). That missed our marks, but beat predicting no change between like cases. Against 24 measured levels of transition metals placed likewise, HSE06 was 0.18 eV off on average (13% of the gap). That passed our check. Against 9 measured levels in insulators, which are less surely assigned, HSE06 gave a value for 7, and was 0.54 eV off on average (8% of the insulator's calculated gap), mostly too low. That missed our marks, but beat predicting no change between like cases. Against 36 measured valence offsets at insulators, HSE06 was 0.73 eV off on average (36% of their size), mostly too low. That missed our marks, but beat predicting no change between like cases. HSE06's isotropic hyperfine couplings were a median of 22% from 9 measured ones. That missed our marks, but beat predicting no change between like cases. This stack's HSE06 barrier for holes from 4H-SiC into amorphous SiO₂, at its (0001) face, is 0.64 eV (23%) under the median of 4 laboratories' measurements, which span 1.1 eV. This stack's HSE06 barrier for electrons from the valence edge of 4H-SiC into amorphous SiO₂, at its (0001) face, is 0.72 eV (12%) under one laboratory's measurement. A 4×4 k-mesh moved r²SCAN's formation energies of seven defects by up to 0.03 eV (about 1%) in a stack on Si that is 12 Å wide, and a Si vacancy's by 0.18 eV (about 5%) in one of 11 Å. The search for forms had one round unless the method says two, and it can miss a lower one, above all in a glass. After one round, a harder search put some charge over 0.1 eV lower in r²SCAN in 18 of 70 random defects, by 0.55 eV on average (19% of those formation energies) and up to 1.3. After two, a third round did so in 8 of 50 others, by 0.47 eV on average (23% of those formation energies) and up to 1.0. A state with fewer than two unpaired electrons had our DFT code's light search for lower electronic states, and its standard one lowered none of 180 such states. In 139 defects, VASP's r²SCAN levels on the same structures differed by 0.02 eV on average (0.8% of the first layer's HSE06 gap).", "notes": ["In HSE06 these atoms have left their sites in the clean stack, by up to 1.9 Å: in charge +2, +1, 0, −1 and −2, Si210 and O252. The energies and levels of such a charge include that rearrangement.", "In HSE06's charge +2, +1, 0, −1 and −2 the defect's rebonding has left C6 short of a bond, about 6 Å away and 1.0 Å into the 4H-SiC from interface 2, the C face, (000-1), of 4H-SiC under SiO₂. In charge +1 an unpaired electron is centred there. A carrier on such an atom counts as staying at the defect, but the place given and the model of the images don't follow it there. ", "The defect may have further levels in its own layer's wider gap, since a charge whose orbital lies in the bands of 4H-SiC can't be kept on it here.", "At a level outside the gap of 4H-SiC, one of the two charges would in time give its carrier to those bands. It stays at the defect here, since this thin cell's gap is wider or its own atoms hold it."], "conventions": "Edges, levels and orbitals count from each functional's own valence edge of 4H-SiC, where that layer comes nearest to the defect. A formation energy has the Fermi level there, and exchanges atoms with hcp Hf and Si. A solid element has its r²SCAN structure, a dense k-mesh, and no spin unless it's Cr, Mn, Fe, Co or Ni. A hybrid's energy for a metal is a doubtful zero, as the program often warned there of an unstable state, and its search lowered Co and Ni by 0.1 to 0.3 eV an atom. Atoms keep their numbers in the clean stack. The near atoms' places count from the defect's centre, with z across the layers. Each is at its periodic image nearest that, so a bond may cross the cell's edge. An IAO charge is an atom's charge in our DFT code's intrinsic atomic orbitals. A distortion includes any shift of whole layers against each other, which so small a cell can exaggerate.", "the_site_in_the_clean_stack_in_HSE06": {"atoms": [{"atom": "Si206", "bonds_angstrom": ["O 1.598", "O 1.605", "O 1.612", "C 1.846"], "bond_angles_degrees": [105.8, 107.1, 109.1, 110.7, 110.8, 113.3], "iao_charge": 1.66}]}, "band_edges_eV": {"HSE06": {"4H-SiC": {"valence": 0.0, "conduction": 3.13}, "amorphous SiO₂": {"valence": -2.26, "conduction": 5.22}}, "HISS": {"4H-SiC": {"valence": 0.0, "conduction": 3.67}, "amorphous SiO₂": {"valence": -2.58, "conduction": 5.96}}, "TASK": {"4H-SiC": {"valence": 0.0, "conduction": 2.96}, "amorphous SiO₂": {"valence": -2.02, "conduction": 6.47}}, "r²SCAN": {"4H-SiC": {"valence": 0.0, "conduction": 2.6}, "amorphous SiO₂": {"valence": -1.83, "conduction": 4.53}}, "G₀W₀ from HSE06, in the bulk crystal, on HSE06's scale, with no like correction to the defect's levels": {"known_error": "G₀W₀'s edges aren't shown to be better than the hybrids'. It has no vertex terms or vibrations, its gap of Si is 1.41 eV, or 26% over the 1.12 measured at room temperature, and a start from r²SCAN made seven crystals' gaps 6 to 15% narrower.", "4H-SiC": {"valence": -0.68, "conduction": 3.01}}}, "lowest held charges as the Fermi level rises through the gap of 4H-SiC": {"HSE06": ["+1", "−1", "−2"], "HISS": ["+2", "+1", "−1", "−2"], "TASK": ["+1", "−1", "−2"], "r²SCAN": ["+1", "−1", "−2"]}, "charge_transition_levels": [{"charges": "+2/+1", "eV": {"HSE06": -0.04, "HISS": 0.02, "TASK": -0.25}, "against 4H-SiC": {"under the valence edge": ["HSE06", "TASK"], "in the gap": ["HISS"]}, "in_HSE06": {"both_charges_can_be_the_lowest": true, "mass_weighted_distortion_angstrom_root_u": 1.9, "from the edges of 4H-SiC, eV": {"over_valence": -0.04, "under_conduction": 3.17}, "from the edges of amorphous SiO₂, eV": {"over_valence": 2.22, "under_conduction": 5.25}, "at the fixed atoms of charge +2": {"vertical_level_eV": 0.45, "relaxation_energy_eV": 0.48}, "eV in a cell of twice the area": -0.12}}, {"charges": "+1/0", "eV": {"HSE06": 1.68, "HISS": 2.09, "TASK": 1.31, "r²SCAN": 1.33}, "against 4H-SiC": {"in the gap": ["HSE06", "HISS", "TASK", "r²SCAN"]}, "in_HSE06": {"both_charges_can_be_the_lowest": false, "mass_weighted_distortion_angstrom_root_u": 1.8, "from the edges of 4H-SiC, eV": {"over_valence": 1.68, "under_conduction": 1.45}, "from the edges of amorphous SiO₂, eV": {"over_valence": 3.94, "under_conduction": 3.53}, "at the fixed atoms of charge +1": {"vertical_level_eV": 2.31, "relaxation_energy_eV": 0.63}, "eV in a cell of twice the area": 1.72}}, {"charges": "+1/−1", "eV": {"HSE06": 1.5, "HISS": 1.8, "TASK": 0.97, "r²SCAN": 1.02}, "against 4H-SiC": {"in the gap": ["HSE06", "HISS", "TASK", "r²SCAN"]}, "in_HSE06": {"both_charges_can_be_the_lowest": true, "mass_weighted_distortion_angstrom_root_u": 6.0, "note": "The two charges differ in their bonds, so the distortion and any relaxation energy include that rebonding, which may have a barrier.", "from the edges of 4H-SiC, eV": {"over_valence": 1.5, "under_conduction": 1.63}, "from the edges of amorphous SiO₂, eV": {"over_valence": 3.76, "under_conduction": 3.71}, "eV in a cell of twice the area": 1.52}}, {"charges": "0/−1", "eV": {"HSE06": 1.32, "HISS": 1.51, "TASK": 0.64, "r²SCAN": 0.72}, "against 4H-SiC": {"in the gap": ["HSE06", "HISS", "TASK", "r²SCAN"]}, "in_HSE06": {"both_charges_can_be_the_lowest": false, "mass_weighted_distortion_angstrom_root_u": 5.6, "note": "The two charges differ in their bonds, so the distortion and any relaxation energy include that rebonding, which may have a barrier.", "from the edges of 4H-SiC, eV": {"over_valence": 1.32, "under_conduction": 1.81}, "from the edges of amorphous SiO₂, eV": {"over_valence": 3.58, "under_conduction": 3.89}, "at the fixed atoms of charge 0": {"vertical_level_eV": 3.84, "relaxation_energy_eV": 2.52}, "eV in a cell of twice the area": 1.32}}, {"charges": "−1/−2", "eV": {"HSE06": 2.54, "HISS": 3.05, "TASK": 2.28, "r²SCAN": 2.16}, "against 4H-SiC": {"in the gap": ["HSE06", "HISS", "TASK", "r²SCAN"]}, "in_HSE06": {"both_charges_can_be_the_lowest": true, "note": "The two charges differ in their bonds, so the distortion and any relaxation energy include that rebonding, which may have a barrier.", "from the edges of 4H-SiC, eV": {"over_valence": 2.54, "under_conduction": 0.6}, "from the edges of amorphous SiO₂, eV": {"over_valence": 4.79, "under_conduction": 2.68}, "at the fixed atoms of charge −1": {"vertical_level_eV": 3.12}, "eV in a cell of twice the area": 2.51}}], "U = E(q+1) + E(q−1) − 2E(q), in eV, by q": {"+1": {"HSE06": 1.72, "HISS": 2.07, "TASK": 1.56}, "0": {"HSE06": -0.36, "HISS": -0.58, "TASK": -0.68, "r²SCAN": -0.61}, "−1": {"HSE06": 1.21, "HISS": 1.54, "TASK": 1.64, "r²SCAN": 1.44}}, "charge_states": [{"charge": "+2", "formation_energy_eV": {"HSE06": -1.39, "HISS": -1.91}, "in_HSE06": {"net_spin_moment_mu_B": 0, "atoms": [{"atom": "Hf283", "bonds_angstrom": {"O251": 1.903, "O266": 1.917, "O252": 1.942, "O237": 2.066, "O273": 2.615}, "iao_charge": 1.7}, {"atom": "C6", "bonds_angstrom": {"Si29": 1.865, "Si24": 1.867, "Si22": 1.88}, "bond_angles_degrees": [116.4, 118.2, 119.3], "iao_charge": -0.54, "iao_charge_in_the_clean_stack": -0.57}, {"atom": "O258", "bonds_angstrom": {"Si210": 1.636, "Si201": 1.642}, "bond_angles_degrees": [127.7], "iao_charge": -0.91, "iao_charge_in_the_clean_stack": -0.66}, {"atom": "Si210", "bonds_angstrom": {"O240": 1.599, "O263": 1.607, "O258": 1.636, "O233": 1.641}, "bond_angles_degrees": [98.9, 106.8, 108.3, 110.2, 113.9, 117.6], "iao_charge": 1.83, "iao_charge_in_the_clean_stack": 1.84}, {"atom": "O252", "bonds_angstrom": {"Si197": 1.618, "Hf283": 1.942}, "bond_angles_degrees": [146.2], "iao_charge": -0.84, "iao_charge_in_the_clean_stack": -0.91}], "new_bonds_angstrom": {"C11–O237": 1.53, "Si210–O258": 1.64, "O237–Hf283": 2.07, "O251–Hf283": 1.9, "O252–Hf283": 1.94, "O266–Hf283": 1.92, "O273–Hf283": 2.61}, "broken_bonds_angstrom": {"C6–O258": 3.02, "Si210–O252": 4.26}, "largest_move_of_a_host_atom_angstrom": {"within 5 Å": 1.51, "beyond": 1.21}, "localised_orbitals": [{"eV": 0.23, "spin": "both", "filling": 0.0, "share_on_the_near_atoms": 0.62, "largest_shares": {"C6": 0.54}}], "included_correction_for_periodic_images_eV": 0.43, "near_atoms_angstrom": {"Hf283": [-0.02, -0.05, -0.07], "O266": [0.56, 1.67, 0.56], "O251": [-1.85, 0.15, 0.4], "O252": [1.29, -0.67, -1.37], "O237": [0.33, -0.79, 1.83], "O273": [-0.44, -2.59, 0.36], "Si209": [0.67, -2.48, 1.55], "Si213": [1.98, 2.15, 1.15], "O243": [-1.83, -1.97, -1.66], "C11": [-0.07, -0.29, 3.22], "O263": [3.07, 1.34, 0.28], "Si198": [-3.18, 0.36, 1.25], "Si197": [1.89, -0.5, -2.86], "O228": [2.14, -2.61, 0.93], "H187": [-1.06, 2.8, 2.04], "Si208": [-1.39, -3.28, -0.83], "H186": [2.89, -0.84, 2.22], "Si210": [4.68, 1.33, 0.25], "O233": [4.94, 0.13, 1.34], "Si201": [-4.39, 3.2, 1.26], "O240": [5.39, 0.99, -1.14], "Si22": [3.62, 2.61, 3.78], "O258": [5.17, 2.74, 0.92], "Si29": [4.52, -0.47, 3.93], "Si24": [-4.36, 1.79, 3.8], "C6": [4.95, 1.31, 3.57]}}, "change of HSE06's formation energy in a cell of twice the area, eV": 0.08}, {"charge": "+1", "formation_energy_eV": {"HSE06": -1.43, "HISS": -1.88, "r²SCAN": -1.24}, "in_HSE06": {"net_spin_moment_mu_B": 1, "atoms": [{"atom": "Hf283", "bonds_angstrom": {"O251": 1.896, "O266": 1.909, "O252": 1.95, "O237": 2.053, "O273": 2.662}, "iao_charge": 1.68}, {"atom": "C6", "bonds_angstrom": {"Si24": 1.828, "Si29": 1.833, "Si22": 1.838}, "bond_angles_degrees": [114.1, 116.2, 117.5], "iao_charge": -0.83, "iao_charge_in_the_clean_stack": -0.57}, {"atom": "O258", "bonds_angstrom": {"Si210": 1.639, "Si201": 1.64}, "bond_angles_degrees": [129.9], "iao_charge": -0.91, "iao_charge_in_the_clean_stack": -0.66}, {"atom": "Si210", "bonds_angstrom": {"O240": 1.608, "O263": 1.612, "O233": 1.617, "O258": 1.639}, "bond_angles_degrees": [98.4, 105.5, 107.9, 111.5, 115.2, 118.0], "iao_charge": 1.83, "iao_charge_in_the_clean_stack": 1.84}, {"atom": "O252", "bonds_angstrom": {"Si197": 1.612, "Hf283": 1.95}, "bond_angles_degrees": [147.7], "iao_charge": -0.85, "iao_charge_in_the_clean_stack": -0.91}], "new_bonds_angstrom": {"C11–O237": 1.54, "Si210–O258": 1.64, "O237–Hf283": 2.05, "O251–Hf283": 1.9, "O252–Hf283": 1.95, "O266–Hf283": 1.91, "O273–Hf283": 2.66}, "broken_bonds_angstrom": {"C6–O258": 2.94, "Si210–O252": 4.22}, "largest_move_of_a_host_atom_angstrom": {"within 5 Å": 1.54, "beyond": 1.21}, "hirshfeld_spins": {"C6": 0.58}, "hyperfine_couplings_MHz": [{"atom": "C6", "isotope": "C-13", "isotropic": 101.4, "principal_values": [34.8, 34.9, 234.6]}, {"atom": "Si24", "isotope": "Si-29", "isotropic": 34.7, "principal_values": [33.2, 34.3, 36.6]}, {"atom": "Si22", "isotope": "Si-29", "isotropic": 34.1, "principal_values": [33.1, 33.3, 35.9]}, {"atom": "Si29", "isotope": "Si-29", "isotropic": 32.2, "principal_values": [31.3, 31.7, 33.7]}], "localised_orbitals": [{"eV": 2.18, "spin": "down", "filling": 0.0, "share_on_the_near_atoms": 0.66, "largest_shares": {"C6": 0.53}}], "included_correction_for_periodic_images_eV": 0.17, "near_atoms_angstrom": {"Hf283": [-0.01, -0.02, -0.04], "O266": [0.55, 1.7, 0.59], "O251": [-1.84, 0.15, 0.4], "O252": [1.26, -0.66, -1.38], "O237": [0.34, -0.79, 1.83], "O273": [-0.43, -2.61, 0.37], "Si209": [0.68, -2.48, 1.56], "Si213": [1.98, 2.16, 1.18], "O243": [-1.85, -2.0, -1.65], "C11": [-0.06, -0.29, 3.23], "O263": [3.04, 1.36, 0.26], "Si198": [-3.17, 0.35, 1.27], "Si197": [1.88, -0.49, -2.85], "O228": [2.15, -2.61, 0.93], "H187": [-1.06, 2.79, 2.05], "Si208": [-1.39, -3.29, -0.81], "H186": [2.89, -0.83, 2.23], "Si210": [4.65, 1.29, 0.21], "O233": [4.86, -0.03, 1.12], "Si201": [-4.4, 3.17, 1.27], "O240": [5.35, 1.02, -1.22], "Si22": [3.65, 2.58, 3.8], "O258": [5.17, 2.69, 0.88], "Si29": [4.53, -0.41, 3.91], "Si24": [-4.41, 1.77, 3.81], "C6": [4.95, 1.31, 3.47]}}, "change of HSE06's formation energy in a cell of twice the area, eV": 0.0, "higher_forms_without_the_electronic_search": {"r²SCAN": [{"eV_higher": 2.08, "net_spin_moment_mu_B": 1, "new_bonds_angstrom": {"O237–Hf283": 1.87, "O251–Hf283": 1.88, "O266–Hf283": 1.89}}]}}, {"charge": "0", "formation_energy_eV": {"HSE06": 0.25, "HISS": 0.21, "r²SCAN": 0.08}, "in_HSE06": {"net_spin_moment_mu_B": 0, "atoms": [{"atom": "Hf283", "bonds_angstrom": {"O251": 1.891, "O266": 1.902, "O252": 1.959, "O237": 2.043, "O273": 2.704}, "iao_charge": 1.67}, {"atom": "C6", "bonds_angstrom": {"Si24": 1.779, "Si29": 1.788, "Si22": 1.79}, "bond_angles_degrees": [110.9, 112.6, 114.0], "iao_charge": -1.21, "iao_charge_in_the_clean_stack": -0.57}, {"atom": "O258", "bonds_angstrom": {"Si201": 1.635, "Si210": 1.639}, "bond_angles_degrees": [129.8], "iao_charge": -0.91, "iao_charge_in_the_clean_stack": -0.66}, {"atom": "Si210", "bonds_angstrom": {"O233": 1.61, "O263": 1.617, "O240": 1.625, "O258": 1.639}, "bond_angles_degrees": [97.3, 103.7, 105.1, 107.1, 117.5, 126.7], "iao_charge": 1.83, "iao_charge_in_the_clean_stack": 1.84}, {"atom": "O252", "bonds_angstrom": {"Si197": 1.606, "Hf283": 1.959}, "bond_angles_degrees": [149.1], "iao_charge": -0.86, "iao_charge_in_the_clean_stack": -0.91}], "new_bonds_angstrom": {"C11–O237": 1.55, "Si210–O258": 1.64, "O237–Hf283": 2.04, "O251–Hf283": 1.89, "O252–Hf283": 1.96, "O266–Hf283": 1.9, "O273–Hf283": 2.7}, "broken_bonds_angstrom": {"C6–O258": 2.93, "Si210–O252": 4.23}, "largest_move_of_a_host_atom_angstrom": {"within 5 Å": 1.57, "beyond": 1.31}, "localised_orbitals": [{"eV": 3.72, "spin": "both", "filling": 0.0, "share_on_the_near_atoms": 0.57, "largest_shares": {"Hf283": 0.2, "C11": 0.13, "O237": 0.08, "Si16": 0.04}}], "included_correction_for_periodic_images_eV": -0.01, "near_atoms_angstrom": {"Hf283": [0.0, 0.0, 0.0], "O251": [-1.84, 0.14, 0.41], "O266": [0.54, 1.72, 0.62], "O252": [1.22, -0.66, -1.38], "O237": [0.34, -0.8, 1.85], "O273": [-0.43, -2.64, 0.39], "Si209": [0.69, -2.5, 1.57], "Si213": [1.99, 2.15, 1.22], "O243": [-1.87, -2.03, -1.63], "C11": [-0.07, -0.3, 3.25], "O263": [3.03, 1.35, 0.28], "Si197": [1.87, -0.5, -2.84], "Si198": [-3.17, 0.34, 1.3], "O228": [2.17, -2.62, 0.95], "H187": [-1.07, 2.78, 2.07], "Si208": [-1.39, -3.31, -0.79], "H186": [2.9, -0.83, 2.24], "Si210": [4.64, 1.26, 0.2], "O233": [4.8, -0.18, 0.91], "O240": [5.31, 1.04, -1.26], "Si201": [-4.43, 3.14, 1.27], "Si22": [3.71, 2.51, 3.79], "O258": [5.18, 2.7, 0.77], "Si29": [4.54, -0.35, 3.88], "C6": [4.95, 1.3, 3.33], "Si24": [-4.49, 1.74, 3.81]}}, "change of HSE06's formation energy in a cell of twice the area, eV": 0.04, "higher_forms_without_the_electronic_search": {"r²SCAN": [{"eV_higher": 0.05, "net_spin_moment_mu_B": 0, "new_bonds_angstrom": {"Si210–O258": 1.64, "O237–Hf283": 1.9, "O251–Hf283": 1.92, "O252–Hf283": 1.97, "O266–Hf283": 1.92}, "broken_bonds_angstrom": {"C6–O258": 2.91, "Si210–O252": 4.33}}, {"eV_higher": 0.74, "net_spin_moment_mu_B": 0, "new_bonds_angstrom": {"C11–Hf283": 2.18, "O237–Hf283": 1.88, "O251–Hf283": 1.88, "O266–Hf283": 1.93}}, {"eV_higher": 2.11, "net_spin_moment_mu_B": 0, "new_bonds_angstrom": {"O237–Hf283": 1.85, "O251–Hf283": 1.87, "O266–Hf283": 1.89}}, {"eV_higher": 3.44, "net_spin_moment_mu_B": 0, "new_bonds_angstrom": {"C5–O266": 1.5, "C11–Hf283": 2.24, "O237–Hf283": 1.86, "O251–Hf283": 1.91, "O266–Hf283": 2.19}, "broken_bonds_angstrom": {"C5–Si213": 3.04}}]}}, {"charge": "−1", "formation_energy_eV": {"HSE06": 1.58, "HISS": 1.72, "r²SCAN": 0.8}, "in_HSE06": {"net_spin_moment_mu_B": 1, "atoms": [{"atom": "Hf283", "bonds_angstrom": {"O237": 1.893, "O266": 1.915, "O251": 1.917, "O252": 1.974}, "bond_angles_degrees": [97.2, 97.5, 98.0, 98.2, 116.5, 139.8], "iao_charge": 1.63}, {"atom": "C11", "bonds_angstrom": {"Si16": 1.822, "Si21": 1.83, "Si27": 1.836}, "bond_angles_degrees": [115.5, 116.4, 117.3], "iao_charge": -0.84, "iao_charge_in_the_clean_stack": -1.13}, {"atom": "C6", "bonds_angstrom": {"Si24": 1.777, "Si29": 1.787, "Si22": 1.789}, "bond_angles_degrees": [111.3, 112.5, 114.1], "iao_charge": -1.22, "iao_charge_in_the_clean_stack": -0.57}, {"atom": "O258", "bonds_angstrom": {"Si201": 1.634, "Si210": 1.635}, "bond_angles_degrees": [132.2], "iao_charge": -0.91, "iao_charge_in_the_clean_stack": -0.66}, {"atom": "Si210", "bonds_angstrom": {"O233": 1.607, "O263": 1.617, "O240": 1.633, "O258": 1.635}, "bond_angles_degrees": [97.3, 103.8, 105.9, 106.3, 118.1, 126.5], "iao_charge": 1.82, "iao_charge_in_the_clean_stack": 1.84}, {"atom": "O252", "bonds_angstrom": {"Si197": 1.586, "Hf283": 1.974}, "bond_angles_degrees": [151.8], "iao_charge": -0.88, "iao_charge_in_the_clean_stack": -0.91}], "new_bonds_angstrom": {"Si210–O258": 1.63, "O237–Hf283": 1.89, "O251–Hf283": 1.92, "O252–Hf283": 1.97, "O266–Hf283": 1.92}, "broken_bonds_angstrom": {"C6–O258": 2.9, "Si210–O252": 4.38}, "largest_move_of_a_host_atom_angstrom": {"within 5 Å": 1.71, "beyond": 1.26}, "hirshfeld_spins": {"C11": 0.58}, "hyperfine_couplings_MHz": [{"atom": "C11", "isotope": "C-13", "isotropic": 104.1, "principal_values": [37.5, 37.8, 237.0]}, {"atom": "O237", "isotope": "O-17", "isotropic": -39.6, "principal_values": [-54.0, -32.5, -32.3]}, {"atom": "Si21", "isotope": "Si-29", "isotropic": 33.7, "principal_values": [32.6, 33.3, 35.3]}, {"atom": "C31", "isotope": "C-13", "isotropic": 25.1, "principal_values": [20.4, 20.7, 34.1]}], "localised_orbitals": [{"eV": 3.29, "spin": "down", "filling": 0.0, "share_on_the_near_atoms": 0.61, "largest_shares": {"C11": 0.52}}], "included_correction_for_periodic_images_eV": -0.02, "near_atoms_angstrom": {"Hf283": [0.04, 0.04, -0.06], "O237": [0.86, -0.95, 1.32], "O251": [-1.75, 0.02, 0.61], "O266": [0.53, 1.78, 0.57], "O252": [1.09, -0.68, -1.57], "O273": [-0.47, -2.94, 0.46], "Si209": [0.79, -2.57, 1.41], "Si213": [1.98, 2.12, 1.21], "O243": [-1.88, -2.1, -1.56], "O263": [3.02, 1.31, 0.27], "Si198": [-3.12, 0.32, 1.37], "C11": [-0.2, -0.15, 3.5], "Si197": [1.9, -0.49, -2.92], "H187": [-1.11, 2.74, 2.12], "H186": [2.87, -0.84, 2.24], "Si208": [-1.42, -3.42, -0.77], "O228": [2.22, -2.99, 0.81], "Si27": [1.53, 0.36, 3.83], "Si16": [-1.51, 1.08, 3.85], "Si21": [-0.64, -1.88, 3.89], "Si210": [4.63, 1.21, 0.21], "O233": [4.77, -0.23, 0.91], "Si201": [-4.41, 3.09, 1.29], "O240": [5.33, 0.99, -1.25], "Si22": [3.68, 2.51, 3.79], "O258": [5.2, 2.63, 0.78], "Si29": [4.51, -0.34, 3.89], "C6": [4.93, 1.31, 3.34], "Si24": [-4.52, 1.75, 3.83]}}, "change of HSE06's formation energy in a cell of twice the area, eV": 0.03, "higher_forms_without_the_electronic_search": {"r²SCAN": [{"eV_higher": 0.14, "net_spin_moment_mu_B": 1, "new_bonds_angstrom": {"Si210–O258": 1.64, "O237–Hf283": 1.92, "O251–Hf283": 1.92, "O252–Hf283": 1.99, "O266–Hf283": 1.92}, "broken_bonds_angstrom": {"C6–O258": 2.91, "Si210–O252": 4.45}}, {"eV_higher": 3.94, "net_spin_moment_mu_B": 1, "new_bonds_angstrom": {"O237–Hf283": 1.9, "O251–Hf283": 1.88, "O266–Hf283": 1.93}}]}}, {"charge": "−2", "formation_energy_eV": {"HSE06": 4.11, "HISS": 4.78, "r²SCAN": 2.96}, "in_HSE06": {"net_spin_moment_mu_B": 0, "atoms": [{"atom": "Hf283", "bonds_angstrom": {"O266": 1.916, "O251": 1.918, "O237": 1.931, "O252": 2.012, "C11": 2.865}, "iao_charge": 1.57}, {"atom": "C6", "bonds_angstrom": {"Si24": 1.776, "Si29": 1.786, "Si22": 1.788}, "bond_angles_degrees": [111.8, 111.9, 114.9], "iao_charge": -1.22, "iao_charge_in_the_clean_stack": -0.57}, {"atom": "O258", "bonds_angstrom": {"Si201": 1.633, "Si210": 1.635}, "bond_angles_degrees": [131.4], "iao_charge": -0.91, "iao_charge_in_the_clean_stack": -0.66}, {"atom": "Si210", "bonds_angstrom": {"O233": 1.605, "O263": 1.61, "O258": 1.635, "O240": 1.635}, "bond_angles_degrees": [97.4, 104.0, 105.7, 106.8, 117.4, 126.3], "iao_charge": 1.82, "iao_charge_in_the_clean_stack": 1.84}, {"atom": "O252", "bonds_angstrom": {"Si197": 1.582, "Hf283": 2.012}, "bond_angles_degrees": [164.2], "iao_charge": -0.88, "iao_charge_in_the_clean_stack": -0.91}], "new_bonds_angstrom": {"C11–Hf283": 2.87, "Si210–O258": 1.63, "O237–Hf283": 1.93, "O251–Hf283": 1.92, "O252–Hf283": 2.01, "O266–Hf283": 1.92}, "broken_bonds_angstrom": {"C6–O258": 2.91, "Si210–O252": 4.43}, "largest_move_of_a_host_atom_angstrom": {"within 5 Å": 1.9, "beyond": 1.25}, "localised_orbitals": [{"eV": 1.33, "spin": "both", "filling": 1.0, "share_on_the_near_atoms": 0.65, "largest_shares": {"C11": 0.47}}], "included_correction_for_periodic_images_eV": 0.21, "near_atoms_angstrom": {"Hf283": [0.1, -0.06, 0.32], "O252": [0.9, -0.46, -1.48], "O251": [-1.81, -0.03, 0.51], "O266": [0.54, 1.77, 0.67], "O237": [1.4, -1.27, 1.07], "O273": [-0.51, -2.87, 0.49], "Si213": [2.0, 2.13, 1.24], "C11": [-0.17, -0.15, 3.17], "Si209": [0.86, -2.73, 1.39], "O243": [-1.92, -2.14, -1.6], "O263": [3.02, 1.31, 0.28], "Si197": [1.75, -0.41, -2.82], "Si198": [-3.13, 0.28, 1.35], "H187": [-1.07, 2.76, 2.11], "Si208": [-1.42, -3.41, -0.75], "H186": [2.9, -0.86, 2.27], "O228": [2.11, -3.61, 0.85], "Si210": [4.63, 1.22, 0.22], "O233": [4.78, -0.22, 0.92], "Si201": [-4.4, 3.07, 1.29], "O240": [5.32, 1.01, -1.25], "Si22": [3.71, 2.49, 3.81], "O258": [5.21, 2.64, 0.79], "Si29": [4.53, -0.35, 3.9], "C6": [4.96, 1.29, 3.36], "Si24": [-4.48, 1.73, 3.83]}}, "change of HSE06's formation energy in a cell of twice the area, eV": 0.01}], "to_add_to_HSE06's_formation_energies_eV": {"with Si from amorphous SiO₂ that is in equilibrium with the element O": -8.58}, "charges_tried_and_not_held": {"r²SCAN": {"+2": "a hole lay in the stack's own filled states, wholly or in part", "−3": "an electron lay in the stack's own empty states, wholly or in part", "−4": "an electron lay in the stack's own empty states, wholly or in part"}}, "agreement_of_the_functionals": {"formation_energies_of_one_sign": "5 of 5"}, "run_times": ["r²SCAN relaxation in our DFT code (282 atoms): 48 s on 16 vCPUs (AMD EPYC).", "search of the defect's forms with the learned potential PET-MAD, 2 runs (282 atoms): 346 to 450 s each on 16 vCPUs (AMD EPYC).", "r²SCAN single point with a search for lower states in our DFT code (282 atoms): 100 s on 16 vCPUs (AMD EPYC).", "r²SCAN rough single points on the proposed forms in our DFT code, 4 runs (282 atoms): 35 to 112 s each on 16 vCPUs (AMD EPYC 9755, Intel Xeon 6975P-C).", "r²SCAN relaxation in our DFT code, 31 runs (282 atoms): 12 to 33 s each on one H100.", "relaxations with a learned potential, and not DFT, 8 runs (282 atoms): 7 to 18 s each on one shared H100.", "r²SCAN single point with a search for lower states in our DFT code, 8 runs (282 atoms): 14 to 38 s each on one H100.", "HSE06 relaxation in our DFT code (282 atoms): 221 s on 16 vCPUs (AMD EPYC).", "HSE06 single point with a search for lower states in our DFT code (282 atoms): 29 s on one H200.", "HSE06 relaxation in our DFT code, 11 runs (282 to 564 atoms): 16 to 74 s each on one H100.", "HSE06 single point with a search for lower states in our DFT code, 9 runs (282 atoms): 31 to 47 s each on one H100.", "HISS single point with a search for lower states in our DFT code, 5 runs (282 atoms): 52 to 69 s each on one H100.", "HISS single point with a search for lower states in our DFT code (282 atoms): 53 s on one H200.", "TASK single point with a search for lower states in our DFT code, 5 runs (282 atoms): 13 to 28 s each on one H100.", "TASK single point with a search for lower states in our DFT code (282 atoms): 84 s on 16 vCPUs (AMD EPYC).", "HSE06 relaxation in our DFT code (564 atoms): 32 s on one H200."]}